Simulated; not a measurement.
{"formula": "Ni3P", "space_group": "I-4", "property": "relaxed structure and ground state", "method": {"name": "r²SCAN", "program": "ABINIT 10.8.3", "in_general": "The crystal is relaxed with density functional theory in ABINIT, a plane-wave PAW code, using r²SCAN, a meta-GGA functional, with spin. DFT starts from a learned potential's guess (PET-MAD or PET-OMat) where that lies near the starting structure, and from the starting structure too where the guess goes far. A few collinear magnetic orders are tried wherever a moment survives, and the relaxation keeps the starting symmetry unless such an order lowers it. All this is at 0 K, for perfectly ordered crystals, without zero-point energy, spin–orbit coupling, a Hubbard U or long-range dispersion forces. ABINIT's PAW files are the JTH set, which was made with PBE."}, "structure": {"cell": {"a": 8.882, "c": 4.34}, "sites": [["Ni", "8g", 0.0325, 0.1346, 0.2264], ["Ni", "8g", 0.077, 0.6117, 0.0085], ["Ni", "8g", 0.1672, 0.7203, 0.4952], ["P", "8g", 0.0488, 0.2148, 0.7311]], "relaxed_in": "r²SCAN", "starting_structure": "a measured one from the Crystallography Open Database", "before_relaxation": {"space_group": "I-4", "cell": {"a": 8.95, "c": 4.385}, "sites": [["Ni", "8g", 0.031, 0.1349, 0.222], ["Ni", "8g", 0.0783, 0.6132, 0.002], ["Ni", "8g", 0.1677, 0.7201, 0.5], ["P", "8g", 0.0458, 0.2131, 0.73]]}}, "values": {"volume_Å3_per_atom": 10.7, "density_g_per_cm3": 8.03, "formation_energy_eV_per_atom": -0.426, "band_gap_eV": 0.0, "magnetic_order": "none"}, "measured": ["Measured at an unlisted temperature: a = 8.950 Å and c = 4.385 Å (Skála and Drábek, Mineralogical Magazine, 2003; COD 9011823). The relaxed volume is 2.5% smaller. In the measured cell, the relaxed fractional coordinates put every atom within 0.04 Å of its measured place."], "notes_on_the_results": {"notes": ["Relaxed Ni₃P: space group I-4, 16 atoms in the primitive cell, 10.70 Å³ per atom, 8.03 g/cm³", "Neighbours: Ni1 has 4 P at 2.27 to 2.33 Å and 7 Ni at 2.46 to 2.63 Å. Ni2 has 2 P at 2.19 and 2.25 Å and 12 Ni at 2.41 to 2.90 Å. Ni3 has 3 P (1 at 2.20, 1 at 2.25 and 1 at 2.31 Å) and 10 Ni at 2.46 to 2.78 Å. P has 9 Ni at 2.19 to 2.33 Å.", "Formation energy: −0.426 eV per atom, from ferromagnetic fcc Ni (space group Fm-3m) and black P (space group Cmce; measured enthalpies start from red P or else from white P, which lies higher).", "Magnetism: no moments. No lower state came from starting with parallel or opposed spins. The first, coarse run had moments, which died in the relaxation.", "Band gap (r²SCAN): none, so it is a metal. The density of states at the Fermi level, averaged over about 0.1 eV, is 0.54 per eV per atom."]}, "run_times": {"this_calculation": ["ABINIT, r²SCAN single point, 10 runs: from 5.0 min (16 atoms, 160 k-points, light settings) to 3.8 h (16 atoms, 160 k-points, spin-polarised, light settings) on 16 vCPUs, summing to 8.4 h.", "The learned potential PET-OMat, finite-difference Hessian to precondition DFT's relaxation, 2 runs (16 atoms): 9 s each on 4 vCPUs.", "ABINIT, r²SCAN relaxation, 2 runs (16 atoms, 160 k-points, spin-polarised, 3 steps): 49 to 52 min each on 16 vCPUs (Intel Xeon).", "ABINIT, r²SCAN single point, unfinished (32 atoms, 96 k-points, spin-polarised, light settings): 8.0 h on 16 vCPUs (AMD EPYC).", "ABINIT, r²SCAN single point with band energies (16 atoms, 320 k-points, bands at 101 k-points): 20 min on 16 vCPUs (AMD EPYC).", "Together these used 295 vCPU-hours."]}}